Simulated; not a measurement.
{"formula": "HfZn2", "space_group": "Fd-3m", "property": "relaxed structure and ground state", "method": {"name": "B3LYP", "program": "dft", "in_general": "The crystal is relaxed with density functional theory in a plane-wave PAW code, using B3LYP, a hybrid functional that was fitted to molecules, with a fifth of exact exchange, with spin. DFT starts from a learned potential's guess (PET-MAD or PET-OMat) where that lies near the starting structure, and from the starting structure too where the guess goes far. A few collinear magnetic orders are tried wherever a moment survives, and the relaxation keeps the starting symmetry unless such an order lowers it. All this is at 0 K, for perfectly ordered crystals, without zero-point energy, spin–orbit coupling, a Hubbard U or long-range dispersion forces. Here r²SCAN relaxes each crystal first and searches its magnetic orders. B3LYP then relaxes it again on a coarser k-mesh, and its energy is corrected to the usual mesh by the change that r²SCAN shows between the two. In HSE06, where we tested it, that leaves an error of about 2 meV per atom in an insulator, and up to 20 in a metal. Where both functionals give a crystal no moments and a gap of over 0.15 eV, and r²SCAN shows that the coarser mesh displaces its structure, that is corrected in the same way.", "caveats": ["In a magnetic alloy or element, B3LYP has several states of the d orbitals, and one of lower symmetry may lie below this one. In our tests in HSE06 one did in four of eight such metals, by 0.04 to 0.21 eV per atom. Opposed spins can themselves lower the symmetry and reach such a state, so the difference between the two orders may be off by as much."]}, "notes": ["In a magnetic alloy or element, B3LYP has several states of the d orbitals, and one of lower symmetry may lie below this one. In our tests in HSE06 one did in four of eight such metals, by 0.04 to 0.21 eV per atom. Opposed spins can themselves lower the symmetry and reach such a state, so the difference between the two orders may be off by as much.", "B3LYP began from r²SCAN's result, and ran on a coarser k-mesh. Its energy is corrected to the usual mesh by the change that r²SCAN shows between the two, which in a metal leaves it uncertain by 5 to 20 meV per atom."], "structure": {"origin_choice": 2, "cell": {"a": 7.424}, "sites": [["Hf", "8a", 0.125, 0.125, 0.125], ["Zn", "16d", 0.5, 0.5, 0.5]], "relaxed_in": "B3LYP", "starting_structure": "a measured one from the Crystallography Open Database", "before_relaxation": {"space_group": "Fd-3m", "origin_choice": 2, "cell": {"a": 7.32}, "sites": [["Hf", "8a", 0.125, 0.125, 0.125], ["Zn", "16d", 0.5, 0.5, 0.5]]}}, "values": {"volume_Å3_per_atom": 17.05, "density_g_per_cm3": 10.04, "formation_energy_eV_per_atom": -0.16, "band_gap_eV": 0.0, "magnetic_order": "ferromagnetic", "net_spin_moment_μB_per_formula_unit": 0.97, "largest_atomic_spin_moment_μB": 0.58}, "measured": ["Measured at an unlisted temperature: a = 7.320 Å (Zeitschrift für Naturforschung B 36, 1547, 1981; COD 7221109). The relaxed volume is 4.3% larger."], "notes_on_the_results": {"notes": ["Relaxed HfZn₂: space group Fd-3m, 6 atoms in the primitive cell, 17.05 Å³ per atom, 10.04 g/cm³", "Neighbours: Hf has 12 Zn at 3.08 Å and 4 Hf at 3.21 Å. Zn has 6 Zn at 2.62 Å and 6 Hf at 3.08 Å [icosahedron].", "Formation energy: −0.160 eV per atom, from hcp Hf (space group P6_3/mmc) and hcp Zn (space group P6_3/mmc).", "Magnetism: undecided, since B3LYP can't rank its best parallel and opposed orders. The results here are for the one that is ferromagnetic, with a net moment of 0.97 μB per formula unit (μ₀M = 0.221 T). The moments within atomic spheres, whose radii are about 0.4 of each atom's shortest bond and so grow with it, are Hf 0.58 μB. r²SCAN searched the magnetic orders from seven collinear starts, and its best with opposed spins was then relaxed in B3LYP too. In B3LYP that lies 37 meV per Hf above parallel spins, give or take 60 on these k-meshes, which is too little to rank them. In r²SCAN itself, the best order with opposed spins lies 40 meV per Hf above parallel spins.", "r²SCAN had relaxed the crystal to 16.12 Å³ per atom.", "Band gap (B3LYP): none, so it is a metal."]}, "run_times": {"this_calculation": ["r²SCAN single point, 13 runs: from 7 s (6 atoms, 7×7×7 k-mesh, light settings) to 59 s (12 atoms, 256 k-points, spin-polarised, light settings) on 4 vCPUs (Intel Xeon), summing to 6.5 min.", "r²SCAN single point, 4 runs (spin-polarised): from 15 s (12 atoms, 500 k-points) to 58 s (24 atoms, 240 k-points) on 16 vCPUs (AMD EPYC), summing to 2.0 min.", "r²SCAN relaxation (6 atoms, 432 k-points, spin-polarised, 4 steps): 55 s on 4 vCPUs (Intel Xeon).", "r²SCAN relaxation, 2 runs (spin-polarised): 42 s (12 atoms, 196 k-points, 7 steps) and 2.8 min (24 atoms, 108 k-points, 6 steps) on 16 vCPUs (AMD EPYC).", "B3LYP single point, 2 runs (spin-polarised): 44 s (6 atoms, 128 k-points) and 4.0 min (12 atoms, 64 k-points) on 16 vCPUs (AMD EPYC).", "B3LYP relaxation, 2 runs (spin-polarised): 3.5 min (6 atoms, 128 k-points, 5 steps) and 15 min (12 atoms, 64 k-points, 6 steps) on 16 vCPUs.", "Together these used 8.2 vCPU-hours."]}}